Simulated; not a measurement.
{"formula": "CrNi3Rh4", "space_group": "Pmma", "property": "orbital make-up of the electronic states", "method": {"name": "r²SCAN, with Löwdin's projections of the states", "program": "our DFT code", "known_error": "In our tests on 61 crystals, our DFT code and VASP agreed within 0.05 eV on a centre and 1 point on a share nine times in ten, but another choice of orbitals often changes a share by 10 to 60% of itself, and typically moves a centre by 0.1 eV, or by 0.3 for an early metal's d and 0.7 for a metal's p."}, "notes": ["Our DFT code projects the states on free atoms' orbitals, made orthogonal by Löwdin's method, and our own script averages over energy, so counts and shares are approximate.", "A shell's centre is the mean energy of the middle 80% of its filled states, over all its element's atoms, and its marks are the means around their 10% and 90% points. Its count includes its share of the bonds, so a formally empty shell has one too.", "Energies are from the Fermi level, and states are counted down to −12 eV, or −17 for Cr 3d. A shell may have gaps between its marks, so its centre is a mean and needn't be a level. Weight in a distant band can pull a mark far out, and the centre too.", "Densities of states are of both spins, and are converged to about 5%, except beside narrow peaks and in dips. Those at the Fermi level are averaged over about 0.1 eV, so beside a steep edge they take in its tail.", "The rest of the states lies in shells that aren't named, such as most elements' outer s, or in no orbital, as between the atoms. Most metals' empty p shells aren't projected on, so their neighbours' counts and shares take in part of that weight.", "The remaining notes are on the crystal's structure and ground state.", "r²SCAN puts the magnetic metals Cr, Fe and Co too low in energy beside many of their compounds, so one that has been made can seem unstable, most of all where that element is among its competing phases.", "r²SCAN can give a metal moments that are too large, or that the real one lacks, and can choose the wrong order."], "caution": "The crystal's structure or ground state is in some doubt; see the notes after the results.", "structure": {"cell": {"a": 8.47, "b": 5.343, "c": 4.459}, "sites": [["Cr", "2a", 0, 0, 0], ["Ni", "2b", 0, 0.5, 0], ["Ni", "2e", 0.25, 0, 0.3512], ["Ni", "2f", 0.25, 0.5, 0.3433], ["Rh", "4h", 0, 0.2507, 0.5], ["Rh", "4k", 0.25, 0.2545, 0.8587]], "relaxed_in": "r²SCAN", "starting_structure": "a calculated one from the Alexandria database"}, "values": {"filled_shells": {"Cr 3d": {"electrons_per_atom": 4.9, "centre_eV": -2.54, "lower_mark_eV": -4.9, "upper_mark_eV": -0.6}, "Ni 3d": {"electrons_per_atom": 8.7, "centre_eV": -2.22, "lower_mark_eV": -4.3, "upper_mark_eV": -0.6}, "Rh 4d": {"electrons_per_atom": 8.3, "centre_eV": -3.07, "lower_mark_eV": -5.2, "upper_mark_eV": -0.7}}, "states_at_the_fermi_level_per_eV_per_atom": 1.18, "mean_states_per_eV_per_atom_in_ranges_from_the_fermi_level": {"−1.5 to 0 eV": 1.49, "−0.3 to 0 eV": 1.07, "0 to 0.3 eV": 1.12, "0 to 1.5 eV": 0.87}, "shares_at_the_fermi_level_percent": {"Ni 3d": 42, "Rh 4d": 39, "Cr 3d": 11, "the rest": 7}, "states_at_the_fermi_level_per_eV_per_atom_of_its_element": {"Cr 3d": 1.08, "Ni 3d": 1.33, "Rh 4d": 0.93}}, "ground_state": {"method": "r²SCAN", "program": "our DFT code", "energy_above_hull_meV_per_atom": 62, "magnetic_order": "ferrimagnetic"}, "notes_on_the_results": {"notes": ["Within 1.5 eV of the Fermi level the density of states, per eV and atom and averaged over about 0.1 eV, is highest (1.99) at the lower end of that range. Within 1.5 eV of the Fermi level it is lowest (0.41) at the upper end of that range.", "The remaining notes are on the crystal's structure and ground state.", "The ground state leaves out spin–orbit coupling, which is strong on Rh, and can change or remove the moments, and with them the order and any gap."]}, "run_times": {"this_property": ["Our DFT code, r²SCAN single point with density of states (16 atoms, 280 k-points, 1,440-point k-mesh for the density of states, spin-polarised): 4.0 min on 16 vCPUs (Intel Xeon)."]}}